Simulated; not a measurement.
{"molecule": "W(CO)5(NMe3)", "what": "How pentacarbonyl(trimethylamine)tungsten ionises, takes up an electron and breaks into ions, in the gas", "formula": "C8H9NO5W", "ligands": {"CO": "carbonyl", "NMe3": "trimethylamine"}, "about": "Each species is calculated as one molecule in vacuum, in its lowest form found. Molecules are chosen to fill series, and some have never been made.", "series": ["The ions of W(CO)5L (L neutral), in the gas", "Ions by the loss of CO from W(CO)5L (L neutral), in the gas", "Ions by the loss of L from W(CO)5L (L neutral), in the gas"], "method": {"program": "PySCF 2.15.1, with density fitting. Our own code converges most of its orbitals, by direct minimisation, moves the atoms, and does some of its sums in a faster order.", "structures": "Relaxed in ωB97X-D3(BJ) and def2-TZVP (def2-SVP on C and H past 12 atoms), with core potentials beyond Kr, and with diffuse s and p functions for an anion. Differences of its forces gave the harmonic vibrations. Hirshfeld's charges and spins rest on spherical, spin-restricted Hartree–Fock atoms in their ground configurations, with fractional fillings.", "search": "A neutral's shapes, conformers and spins were searched with the learned potential OrbMol-v2, and then with DFT. Each ion was relaxed in its likely spins, first in def2-SVP, from the neutral's structure, from forms that the potential proposed and, with up to 8 atoms, from stretched and bent ones. It's the lowest form that any start reached, even if its bonds changed. Other isomers weren't searched for, and may lie lower.", "energies": "Differences of single points on those structures, with all electrons and scalar relativity (X2C), in x2c-TZVPPall with diffuse s, p and d functions (on H, x2c-TZVPall with a diffuse s). Each electronic state is the lowest found in ωB97X-D3(BJ), and the other methods start from it. Open shells are unrestricted, and so is a singlet where that was found to lower it. The main method is ωB97M-V, whose VV10 term is added after convergence, and B2GP-PLYP is a double hybrid. Each species has the spin that is lowest in ωB97M-V, unless all three other functionals put another lower. PBE0, and r²SCAN more so, tend to spread a hole or an extra electron too widely, which makes such ions too stable. An anion counts only if it holds its electron, in ωB97M-V and at its own structure, since the energy of one that doesn't depends on the basis.", "shared_terms": "Every method's value includes the same spin–orbit shift, from two-component X2C with Boettger's screening, in a split-valence basis, with 30% exact and 70% non-collinear Slater exchange, whose spin part is scaled where a transition metal's spin would otherwise change. In tests that scaling itself lowered a state by up to 0.14 eV (2% of an ionisation energy), and which states had it isn't recorded. The shift can also miss much of a degenerate level's lowering, which matters most in small radicals of heavy metals. Adiabatic values and thresholds are for 0 K, with the same unscaled zero-point energies. Vertical ones have none. An affinity is positive where the anion lies below the neutral.", "neutrals_whose_search_was_refined_in_PBE0-D3(BJ)_in_dft": ["W(CO)5(NMe3)", "W(CO)4(NMe3)", "CO", "W(CO)5", "NMe3"]}, "checks_against_measurements": ["On 24 measured vertical ionisation energies of transition metals' compounds (d⁰ and d¹⁰ halides and oxides, metallocenes and two carbonyls), ωB97M-V is off by a mean of 0.22 eV (2.3%), which passes the limit of 5% that was set beforehand, as do its trends. It had no case like this one, so this counts as unchecked.", "On 23 measured adiabatic ionisation energies of transition metals' compounds (small oxides, carbonyls, Cp compounds and three monofluorides), ωB97M-V is off by a mean of 0.22 eV (2.9%), which passes the limit of 5% that was set beforehand, as do its trends. It had no case like this one, so this counts as unchecked.", "On 36 measured adiabatic electron affinities of transition metals' compounds (mostly oxides and carbonyls, with only two halides), ωB97M-V is off by a mean of 0.20 eV (9.8%), which passes the limit of 12% that was set beforehand, as do its trends. It had no case like this one, so this counts as unchecked.", "On 14 measured vertical detachment energies (two thirds of them of metal halides' closed-shell anions), ωB97M-V is off by a mean of 0.13 eV (2.7%), but that is too few to judge. It gave no value for 1 more. Its mean signed error is -2.0%, and its largest is 0.22 eV. Its differences between related molecules are 17% off, and 5 of the 5 that are clearly not zero have the right sign. The other methods' mean errors are PBE0-D3(BJ) 11.1% on 14, r²SCAN-D4 15.0% on 14, B2GP-PLYP-D3(BJ) 5.4% on 14, CCSD(T) 1.2% on 14.", "On 16 measured thresholds of dissociative ionisation (of halomethanes, three hydrides and three carbonyls), ωB97M-V is off by a mean of 0.25 eV (2.1%), which passes the limit of 3% that was set beforehand, as do its trends. It had no case like this one, so this counts as unchecked.", "Vertical affinities and the other thresholds have no check of their own."], "check_of_the_search": "120 of these molecules, of up to 25 atoms, were drawn at random and calculated again from other starts, with twice the search. Of 63 main-group ones, 59 kept their ionisation energies and adiabatic affinity within 0.05 eV (about 0.5% of an ionisation energy), and in 1 a value changed by over 0.2 eV or only one search found the ion. Of 57 with a transition metal, 54 kept their ionisation energies and adiabatic affinity within 0.05 eV (about 0.5% of an ionisation energy), and in none a value changed by over 0.2 eV or only one search found the ion.", "check_in_a_second_code": "Psi4 1.11 repeated ωB97M-V's single points for 56 small molecules drawn at random, from its own first guess and with no search for the electronic state. Of 99 adiabatic ionisation energies and affinities, 88 agree within 0.02 eV (about 0.2% of an ionisation energy, or 1% of an affinity), and 9 differ by over 0.1 eV. In 8 of those Psi4's total energies are the higher, as they would be if it stopped in a higher state. The median difference is 0.3 meV. ", "doubts": ["Some of these results are doubtful; see the notes after them."], "ionisation": {"vertical_ionisation_energy": {"eV": {"ωB97M-V": 7.25, "PBE0-D3(BJ)": 7.56, "r²SCAN-D4": 7.67, "B2GP-PLYP-D3(BJ)": 7.64}, "agreement": "They agree on its sign, and span 0.42 eV (6% of ωB97M-V's).", "of_which_eV": {"spin–orbit": -0.08}}, "adiabatic_ionisation_energy": {"eV": {"ωB97M-V": 7.04, "PBE0-D3(BJ)": 7.44, "r²SCAN-D4": 7.61, "B2GP-PLYP-D3(BJ)": 7.52}, "agreement": "They agree on its sign, and span 0.57 eV (8% of ωB97M-V's).", "of_which_eV": {"zero-point": -0.02, "spin–orbit": -0.02}}, "the_ion's_relaxation_from_the_neutral's_structure_in_ωB97M-V_eV": -0.26, "the_orbital_that_is_emptied_in_ωB97M-V": {"percent_on": {"W 5d": 62, "O 2p": 20, "C 2p": 14}, "rms_radius_Å": 1.9, "without_that_electron_it_is_a": "doublet"}}, "attachment": {"vertical_electron_affinity": {"eV": {"ωB97M-V": 0.23, "PBE0-D3(BJ)": 0.48, "r²SCAN-D4": 0.55, "B2GP-PLYP-D3(BJ)": 0.21}, "agreement": "They agree on its sign, and span 0.34 eV (148% of ωB97M-V's).", "of_which_eV": {"spin–orbit": 0.0}}, "adiabatic_electron_affinity": {"eV": {"ωB97M-V": 0.66, "PBE0-D3(BJ)": 0.89, "r²SCAN-D4": 1.03, "B2GP-PLYP-D3(BJ)": 0.63}, "agreement": "They agree on its sign, and span 0.40 eV (61% of ωB97M-V's).", "of_which_eV": {"zero-point": 0.1, "spin–orbit": 0.0}}, "anion's_vertical_detachment_energy": {"eV": {"ωB97M-V": 1.08, "PBE0-D3(BJ)": 1.26, "r²SCAN-D4": 1.29, "B2GP-PLYP-D3(BJ)": 1.02}, "agreement": "They agree on its sign, and span 0.27 eV (25% of ωB97M-V's).", "of_which_eV": {"spin–orbit": 0.0}}, "the_ion's_relaxation_from_the_neutral's_structure_in_ωB97M-V_eV": -0.33, "the_extra_electron's_orbital_in_the_relaxed_anion_in_ωB97M-V": {"percent_on": {"C 2p": 55, "O 2p": 23, "W 5d": 9, "beyond the free atoms' filled and partly filled shells": 6}, "rms_radius_Å": 2.5, "without_that_electron_it_is_a": "singlet"}}, "breaking": {"a_threshold_is": "The least energy that an electron has to bring, for two parts at rest in their lowest forms. An ion can appear later than that, since no barrier or rate of breaking is calculated, and attachment happens only at the molecule's resonances, which aren't calculated either. A negative threshold means that the step gives out energy. To break a bond into neutrals or an ion pair, an electron usually has to excite the molecule first, which can take several eV more than the energy given. Only the breaks that are listed were calculated, and another, such as one within a ligand or the loss of H2 or HX, may need less.", "breaks": [{"parts": [{"species": "W(CO)4(NMe3)", "name": "tetracarbonyl(trimethylamine)tungsten", "spins": {"W(CO)4(NMe3)": "singlet", "W(CO)4(NMe3)⁺": "doublet", "W(CO)4(NMe3)⁻": "doublet"}, "in_ωB97M-V_eV": {"adiabatic ionisation energy, to W(CO)4(NMe3)⁺ (rearranged)": 6.8, "adiabatic electron affinity": 1.14}, "notes": ["W(CO)4(NMe3)⁺ has 1 new W–H contact at a bonding distance (2.14 Å).", "In the search's def2-SVP, the lowest form with the neutral's bonds is a quartet 1.1 eV higher, which may not be a minimum."]}, {"species": "CO", "name": "carbon monoxide", "spins": {"CO": "singlet", "CO⁺": "doublet"}, "in_ωB97M-V_eV": {"adiabatic ionisation energy": 14.21}, "notes": ["No form of CO⁻ was found that holds its electron and lies less than 1 eV above CO, in ωB97X-D3(BJ) and without zero-point energy."]}], "thresholds": [{"bond dissociation energy at 0 K": "W(CO)5(NMe3) → W(CO)4(NMe3) + CO", "eV": {"ωB97M-V": 1.64, "PBE0-D3(BJ)": 1.82, "r²SCAN-D4": 1.87, "B2GP-PLYP-D3(BJ)": 1.8}, "agreement": "They agree on its sign, and span 0.23 eV (14% of ωB97M-V's).", "of_which_eV": {"zero-point": -0.12, "spin–orbit": -0.01}}, {"dissociative ionisation": "e⁻ + W(CO)5(NMe3) → W(CO)4(NMe3)⁺ (rearranged) + CO + 2 e⁻", "eV": {"ωB97M-V": 8.44, "PBE0-D3(BJ)": 8.94, "r²SCAN-D4": 9.13, "B2GP-PLYP-D3(BJ)": 9.04}, "agreement": "They agree on its sign, and span 0.69 eV (8% of ωB97M-V's).", "of_which_eV": {"zero-point": -0.12, "spin–orbit": -0.01}, "dissociation_energy_of_W(CO)5(NMe3)⁺_into_these_in_ωB97M-V_eV": 1.4}, {"dissociative ionisation": "e⁻ + W(CO)5(NMe3) → W(CO)4(NMe3) + CO⁺ + 2 e⁻", "eV": {"ωB97M-V": 15.86, "PBE0-D3(BJ)": 15.8, "r²SCAN-D4": 15.71, "B2GP-PLYP-D3(BJ)": 15.82}, "agreement": "They agree on its sign, and span 0.15 eV (1% of ωB97M-V's).", "of_which_eV": {"zero-point": -0.11, "spin–orbit": -0.01}, "dissociation_energy_of_W(CO)5(NMe3)⁺_into_these_in_ωB97M-V_eV": 8.82}, {"dissociative attachment": "e⁻ + W(CO)5(NMe3) → W(CO)4(NMe3)⁻ + CO", "eV": {"ωB97M-V": 0.5, "PBE0-D3(BJ)": 0.53, "r²SCAN-D4": 0.45, "B2GP-PLYP-D3(BJ)": 0.62}, "agreement": "They agree on its sign, and span 0.17 eV (34% of ωB97M-V's).", "of_which_eV": {"zero-point": -0.15, "spin–orbit": 0.0}, "dissociation_energy_of_W(CO)5(NMe3)⁻_into_these_in_ωB97M-V_eV": 1.16}, {"ion pair": "e⁻ + W(CO)5(NMe3) → W(CO)4(NMe3)⁻ + CO⁺ + e⁻", "eV": {"ωB97M-V": 14.71, "PBE0-D3(BJ)": 14.51, "r²SCAN-D4": 14.29, "B2GP-PLYP-D3(BJ)": 14.65}, "agreement": "They agree on its sign, and span 0.42 eV (3% of ωB97M-V's).", "of_which_eV": {"zero-point": -0.14, "spin–orbit": 0.0}}]}, {"parts": [{"species": "W(CO)5", "name": "pentacarbonyltungsten", "spins": {"W(CO)5": "singlet", "W(CO)5⁺": "doublet", "W(CO)5⁻": "doublet"}, "in_ωB97M-V_eV": {"adiabatic ionisation energy": 7.9, "adiabatic electron affinity": 2.07}}, {"species": "NMe3", "name": "trimethylamine", "spins": {"NMe3": "singlet", "NMe3⁺": "doublet"}, "in_ωB97M-V_eV": {"adiabatic ionisation energy": 7.72}, "notes": ["No form of NMe3⁻ was found that holds its electron and lies less than 1 eV above NMe3, in ωB97X-D3(BJ) and without zero-point energy."]}], "thresholds": [{"bond dissociation energy at 0 K": "W(CO)5(NMe3) → W(CO)5 + NMe3", "eV": {"ωB97M-V": 1.55, "PBE0-D3(BJ)": 1.53, "r²SCAN-D4": 1.56, "B2GP-PLYP-D3(BJ)": 1.76}, "agreement": "They agree on its sign, and span 0.23 eV (15% of ωB97M-V's).", "of_which_eV": {"zero-point": -0.1, "spin–orbit": 0.0}}, {"dissociative ionisation": "e⁻ + W(CO)5(NMe3) → W(CO)5⁺ + NMe3 + 2 e⁻", "eV": {"ωB97M-V": 9.45, "PBE0-D3(BJ)": 9.88, "r²SCAN-D4": 10.08, "B2GP-PLYP-D3(BJ)": 10.16}, "agreement": "They agree on its sign, and span 0.71 eV (8% of ωB97M-V's).", "of_which_eV": {"zero-point": -0.13, "spin–orbit": -0.04}, "dissociation_energy_of_W(CO)5(NMe3)⁺_into_these_in_ωB97M-V_eV": 2.41}, {"dissociative ionisation": "e⁻ + W(CO)5(NMe3) → W(CO)5 + NMe3⁺ + 2 e⁻", "eV": {"ωB97M-V": 9.27, "PBE0-D3(BJ)": 9.09, "r²SCAN-D4": 9.02, "B2GP-PLYP-D3(BJ)": 9.46}, "agreement": "They agree on its sign, and span 0.44 eV (5% of ωB97M-V's).", "of_which_eV": {"zero-point": -0.15, "spin–orbit": 0.0}, "dissociation_energy_of_W(CO)5(NMe3)⁺_into_these_in_ωB97M-V_eV": 2.23}, {"dissociative attachment": "e⁻ + W(CO)5(NMe3) → W(CO)5⁻ + NMe3", "eV": {"ωB97M-V": -0.53, "PBE0-D3(BJ)": -0.73, "r²SCAN-D4": -0.83, "B2GP-PLYP-D3(BJ)": -0.39}, "agreement": "They agree on its sign, and span 0.44 eV (83% of ωB97M-V's).", "of_which_eV": {"zero-point": -0.14, "spin–orbit": 0.01}, "dissociation_energy_of_W(CO)5(NMe3)⁻_into_these_in_ωB97M-V_eV": 0.13}, {"ion pair": "e⁻ + W(CO)5(NMe3) → W(CO)5⁻ + NMe3⁺ + e⁻", "eV": {"ωB97M-V": 7.2, "PBE0-D3(BJ)": 6.83, "r²SCAN-D4": 6.63, "B2GP-PLYP-D3(BJ)": 7.31}, "agreement": "They agree on its sign, and span 0.68 eV (9% of ωB97M-V's).", "of_which_eV": {"zero-point": -0.18, "spin–orbit": 0.01}}]}], "notes": ["In ωB97M-V the lowest dissociative ionisation here is e⁻ + W(CO)5(NMe3) → W(CO)4(NMe3)⁺ (rearranged) + CO + 2 e⁻, at 8.44 eV. Another is lower in r²SCAN-D4.", "Of the thresholds given, the lowest whose ion keeps its own bonds is e⁻ + W(CO)5(NMe3) → W(CO)5 + NMe3⁺ + 2 e⁻, at 9.27 eV.", "In ωB97M-V the lowest dissociative attachment here is e⁻ + W(CO)5(NMe3) → W(CO)5⁻ + NMe3, at -0.53 eV. It's the lowest in the other methods too."]}, "structures": [{"species": "W(CO)5(NMe3)", "spin": "singlet", "in_ωB97X-D3(BJ)": {"parts": [{"part": "W", "count": 1, "Hirshfeld_charge_e": 0.03}, {"part": "CO", "count": 1, "distances_Å": {"W–C": 1.983}, "Hirshfeld_charge_e": -0.12}, {"part": "CO", "count": 4, "distances_Å": {"W–C": 2.054}, "Hirshfeld_charge_e": -0.04}, {"part": "NMe3", "count": 1, "distances_Å": {"W–N": 2.376}, "Hirshfeld_charge_e": 0.25}], "angles_degrees": {"C–W–C": [87, 88, 89, 90, 91, 175, 176], "C–W–N": [90, 92, 93, 94, 178]}, "zero_point_energy_eV": 4.529, "atoms_Å": "W 0.000 0.000 0.000; C -1.200 -1.118 -1.114; O -1.896 -1.774 -1.760; C -1.668 0.606 1.033; O -2.638 0.910 1.563; C 0.214 -1.600 1.271; O 0.295 -2.520 1.950; C 1.555 -0.677 -1.158; O 2.373 -1.089 -1.848; C -0.301 1.526 -1.341; O -0.505 2.339 -2.123; C 1.707 2.612 0.770; N 1.459 1.285 1.367; C 0.873 1.477 2.709; C 2.756 0.596 1.525; H 2.152 2.490 -0.226; H 2.395 3.204 1.402; H 0.758 3.154 0.670; H 0.662 0.500 3.164; H -0.067 2.037 2.626; H 1.567 2.037 3.361; H 2.597 -0.399 1.961; H 3.426 1.175 2.186; H 3.237 0.479 0.546"}}, {"species": "W(CO)5(NMe3)⁺", "spin": "doublet", "⟨S²⟩_in_ωB97M-V": 0.75, "spins_relaxed": ["doublet", "quartet"], "starts_relaxed": {"by the learned potential": 27, "by DFT": 4}, "in_ωB97X-D3(BJ)": {"parts": [{"part": "W", "count": 1, "Hirshfeld_charge_e": 0.17, "Hirshfeld_spin": 0.63}, {"part": "CO", "count": 4, "distances_Å": {"W–C": 2.097}, "Hirshfeld_charge_e": 0.1, "Hirshfeld_spin": 0.06}, {"part": "CO", "count": 1, "distances_Å": {"W–C": 2.061}, "Hirshfeld_charge_e": 0.08, "Hirshfeld_spin": 0.13}, {"part": "NMe3", "count": 1, "distances_Å": {"W–N": 2.307}, "Hirshfeld_charge_e": 0.38, "Hirshfeld_spin": 0.04}], "angles_degrees": {"C–W–C": [84, 87, 89, 95, 97, 176], "C–W–N": [91, 93, 177]}, "zero_point_energy_eV": 4.512, "atoms_Å": "W 0.000 0.000 0.000; C -1.899 -0.876 -0.161; O -2.906 -1.376 -0.293; C 0.458 -0.739 -1.869; O 0.719 -1.150 -2.895; C -0.560 1.812 -0.897; O -0.837 2.773 -1.428; C 1.907 0.861 0.016; O 2.935 1.337 -0.034; C 0.554 -1.868 0.764; O 0.834 -2.904 1.129; C -0.604 2.251 2.153; N -0.405 0.778 2.134; C 0.753 0.465 3.015; C -1.611 0.145 2.730; H -0.758 2.602 3.187; H -1.490 2.514 1.560; H 0.279 2.752 1.735; H 0.558 0.833 4.035; H 1.660 0.952 2.637; H 0.914 -0.619 3.061; H -2.499 0.408 2.141; H -1.757 0.500 3.763; H -1.491 -0.947 2.744"}}, {"species": "W(CO)5(NMe3)⁻", "spin": "doublet", "⟨S²⟩_in_ωB97M-V": 0.78, "spins_relaxed": ["doublet", "quartet"], "starts_relaxed": {"by the learned potential": 24, "by DFT": 4}, "in_ωB97X-D3(BJ)": {"parts": [{"part": "W", "count": 1, "Hirshfeld_charge_e": 0.01, "Hirshfeld_spin": 0.11}, {"part": "CO", "count": 1, "distances_Å": {"W–C": 1.948}, "Hirshfeld_charge_e": -0.22, "Hirshfeld_spin": -0.07}, {"part": "CO", "count": 4, "distances_Å": {"W–C": 2.036}, "Hirshfeld_charge_e": -0.21, "Hirshfeld_spin": 0.2}, {"part": "NMe3", "count": 1, "distances_Å": {"W–N": 2.744}, "Hirshfeld_charge_e": 0.04, "Hirshfeld_spin": 0.12}], "angles_degrees": {"C–W–C": [89, 90, 93, 173, 174], "C–W–N": [85, 86, 88, 178]}, "zero_point_energy_eV": 4.427, "atoms_Å": "W 0.000 0.000 0.000; C -1.157 -1.090 -1.126; O -1.847 -1.744 -1.801; C -1.516 0.495 1.267; O -2.387 0.777 1.988; C 0.482 -1.567 1.209; O 0.750 -2.473 1.895; C 1.651 -0.356 -1.139; O 2.594 -0.563 -1.796; C -0.374 1.690 -1.074; O -0.596 2.653 -1.693; C 2.093 2.664 0.800; N 1.694 1.490 1.563; C 0.981 1.868 2.775; C 2.851 0.663 1.879; H 2.556 2.346 -0.146; H 2.813 3.297 1.364; H 1.206 3.264 0.553; H 0.633 0.962 3.292; H 0.095 2.463 2.511; H 1.623 2.458 3.465; H 2.527 -0.237 2.420; H 3.590 1.213 2.502; H 3.339 0.340 0.948"}}], "notes_on_the_results": {"doubts": ["ωB97M-V lies 0.50 eV outside the other functionals' range for e⁻ + W(CO)5(NMe3) → W(CO)4(NMe3)⁺ (rearranged) + CO + 2 e⁻ (and over 0.3 eV for the vertical ionisation energy, the adiabatic ionisation energy and 1 more threshold), so the main value is unsure. In smaller compounds of transition metals where it did so, CCSD(T) usually lay towards the others."]}, "run_times": ["ωB97X-D3(BJ) relaxations of a neutral species, with its vibrations, and its single points in four functionals and with spin–orbit coupling, and its ions at that structure, its Hartree–Fock orbitals and its dipole in small fields, in PySCF, 3 runs (11 to 24 atoms): 2,077 to 3,628 s each on 16 vCPUs (AMD EPYC, Intel Xeon).", "search over the ions' shapes, conformers and spins, with the learned potential OrbMol-v2, 4 runs (11 to 24 atoms): 41 to 307 s each on 4 vCPUs (AMD EPYC).", "ωB97X-D3(BJ) relaxations of a cation, with its vibrations, and its single points in four functionals and with spin–orbit coupling, in PySCF, 3 runs (11 to 24 atoms): 1,830 to 4,055 s each on 16 vCPUs (AMD EPYC).", "ωB97X-D3(BJ) relaxations of an anion, with its vibrations, and its single points in four functionals and with spin–orbit coupling, in PySCF, 3 runs (11 to 24 atoms): 1,757 to 6,460 s each on 16 vCPUs (AMD EPYC, Intel Xeon).", "ωB97X-D3(BJ) relaxations of a neutral species, with its vibrations, and its single points in four functionals and with spin–orbit coupling, and its ions at that structure, its Hartree–Fock orbitals and its dipole in small fields, in PySCF, 2 runs (2 to 13 atoms): 21 to 304 s each on 4 vCPUs (AMD EPYC).", "ωB97X-D3(BJ) relaxations of a cation, with its vibrations, and its single points in four functionals and with spin–orbit coupling, in PySCF, 2 runs (2 to 13 atoms): 26 to 242 s each on 4 vCPUs (AMD EPYC).", "ωB97X-D3(BJ) relaxations of an anion, in PySCF, 2 runs (2 to 13 atoms): 14 to 129 s each on 4 vCPUs (AMD EPYC)."]}